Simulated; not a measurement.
{"formula": "Ca10(PO4)6Se", "space_group": "P-3", "property": "spin–orbit splittings at the band edges", "method": {"name": "r²SCAN with spin–orbit coupling", "program": "dft", "known_error": "In our tests on 11 semiconductors with no atom heavier than tellurium, r²SCAN's split-off energies were typically 5% under the measured ones (in Carrier and Wei, arXiv:cond-mat/0403409), while its gaps are usually too narrow, and its spin splittings have had only one test against measurement (Sakano et al., arXiv:1205.3005)."}, "notes": ["The bands, and so the gap, were made self-consistent with spin–orbit coupling, with no atom moved.", "The crystal has an inversion, which with time reversal keeps every level twofold, so no band's spins are split.", "The remaining notes are on the crystal's structure and ground state.", "The gap in r²SCAN is typically 20 to 30% too narrow, by our tests."], "values": {"r²SCAN_gap_without_the_coupling_eV": 4.19, "r²SCAN_gap_with_the_coupling_eV": 4.1, "valence_top_at": "Γ", "conduction_bottom_at": "Γ", "valence_spin_splitting_meV": 0, "valence_spin_splitting_coefficient_α_eV_Å": 0, "conduction_spin_splitting_meV": 0, "conduction_spin_splitting_coefficient_α_eV_Å": 0}, "structure": {"cell": {"a": 9.497, "c": 6.827}, "sites": [["Ca", "2d", "1/3", "2/3", 0.0124], ["Ca", "2d", "1/3", "2/3", 0.5204], ["Ca", "6g", 0.0128, 0.2626, 0.7496], ["P", "6g", 0.029, 0.4002, 0.2511], ["O", "6g", 0.0704, 0.3069, 0.4043], ["O", "6g", 0.0993, 0.3902, 0.0525], ["O", "6g", 0.1159, 0.5838, 0.302], ["O", "6g", 0.1569, 0.6734, 0.7551], ["Se", "1a", 0, 0, 0]], "relaxed_in": "r²SCAN", "starting_structure": "a measured one from the Crystallography Open Database"}, "ground_state": {"method": "r²SCAN", "program": "dft", "energy_above_hull_meV_per_atom": 0, "magnetic_order": "none"}, "notes_on_the_results": {"notes": ["Without the coupling, neither edge is a threefold level that lies clear of the other bands, so no split-off energy is given."]}, "run_times": {"this_property": ["r²SCAN+SOC single point with band energies (41 atoms, 24 k-points, with a search for the band edges over many further k-points): 40 s on 16 vCPUs (AMD EPYC)."]}}